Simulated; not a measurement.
{"formula": "CeRu4Sn6", "space_group": "I-42m", "property": "Bader charges", "method": {"name": "r²SCAN, with Bader's analysis of the density", "program": "our DFT code", "known_error": "In our tests on over 100 crystals, our DFT code's and VASP's mean charges of an element differed by 0.01 e in the median, and by about 0.3 e at most, in perchlorates, where our DFT code's match a calculation with all the electrons."}, "notes": ["Sites are numbered by element in the order of the structure's list, and are given only where an element's atoms differ by 0.05 e or more.", "A Bader charge is not an oxidation state: in a salt it's usually smaller, and in an alloy it also counts how the atoms share the space.", "Our own script averages the atoms' charges, and gives any maximum of the density on a bond between two like atoms of a non-metal or metalloid to those atoms.", "Electrons between the atoms, as in an electride, count as an atom's unless the density has a maximum there.", "The values leave out spin–orbit coupling.", "The remaining notes are on the crystal's structure and ground state.", "r²SCAN leaves the 4f electron of trivalent Ce at the Fermi level, which can make an insulator a metal. A partly filled 4f shell has several states in r²SCAN, and a calculation can end in one that is up to 0.1 eV per atom above the lowest.", "r²SCAN can give a metal moments that are too large, or that the real one lacks, and can choose the wrong order."], "values": {"mean_charges_e": {"Ce": 1.51, "Ru": -0.8, "Sn": 0.28}, "charges_of_unlike_sites_e": {"Sn1": 0.32, "Sn2": 0.27}, "mean_basin_volumes_Å3": {"Ce": 21.6, "Ru": 19.6, "Sn": 22.1}}, "structure": {"cell": {"a": 6.892, "c": 9.803}, "sites": [["Ce", "2a", 0, 0, 0], ["Ru", "8i", 0.1747, 0.1747, 0.4223], ["Sn", "4c", 0, 0.5, 0], ["Sn", "8i", 0.1755, 0.1755, 0.7042]], "relaxed_in": "r²SCAN", "starting_structure": "a calculated one from the Materials Project"}, "ground_state": {"method": "r²SCAN", "program": "our DFT code", "energy_above_hull_meV_per_atom": 0, "magnetic_order": "antiferromagnetic"}, "run_times": {"this_property": ["Our DFT code, r²SCAN single point with Bader charges (22 atoms, 200 k-points, spin-polarised): 94 s on 16 vCPUs (AMD EPYC)."]}}